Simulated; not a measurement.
{"formula": "ZrAuIn", "space_group": "P6_3/mmc", "property": "relaxed structure and formation energy", "method": {"name": "r²SCAN", "program": "our DFT code", "known_error": "On alloys and other crystals with few anions or none in our tests, it missed measured formation enthalpies by 0.05 eV per atom and volumes by 1.5% on average. Its competing phases and elements may have used any of our builds. Put on one zero, their energies agreed within 0.13 meV per atom in nine of ten, but about one magnetic run in fifty ended in another state."}, "notes": ["The values with spin–orbit coupling rest on a further run, with no atom moved. All the others leave it out. In our tests on six compounds, our DFT code and VASP differed by 0.01 eV per atom on average in the coupling's effect on the formation energy.", "The hull is built from a list of measured and predicted phases of these elements, in the same method. Most of those were relaxed by a learned potential and then loosely by DFT, which in a few left the potential's cell as it was.", "In our tests the cohesive energies of 22 transition metals missed by 0.4 eV per atom on average, and a compound carries its elements' errors in proportion.", "The states at the Fermi level are averaged over about 0.1 eV.", "The formation energy is relative to ω-Zr (lower in r²SCAN than its usual form), fcc Au and tetragonal In."], "values": {"formation_energy_eV_per_atom": -0.505, "energy_above_hull_meV_per_atom": 111, "cohesive_energy_eV_per_atom": 4.34, "band_gap_eV": 0.0, "states_at_fermi_level_per_eV_per_atom": 0.71, "unenhanced_sommerfeld_coefficient_mJ_per_K2_per_mol_of_atoms": 1.67, "density_g_per_cm3": 11.07, "volume_Å3_per_atom": 20.15, "magnetic_order": "none", "formation_energy_with_spin_orbit_eV_per_atom": -0.529, "band_gap_with_spin_orbit_eV": 0.0, "states_at_fermi_level_with_spin_orbit_per_eV_per_atom": 0.73, "dimensions_of_bonding": 3, "is_polar": false, "nearest_neighbours_Å": {"Au–In": 2.73, "Zr–Zr": 3.11}, "neighbours": {"Zr": "2 Zr at 3.11 Å, 6 Au at 3.15 Å and 6 In at 3.15 Å", "Au": "5 In (3 at 2.73 and 2 at 3.11 Å) and 6 Zr at 3.15 Å", "In": "5 Au (3 at 2.73 and 2 at 3.11 Å) and 6 Zr at 3.15 Å"}, "lowest_mixture_of_other_formulas": [{"formula": "Zr2Au2In", "space_group": "P4_2/mnm", "share_of_atoms": 0.556, "formation_energy_eV_per_atom": -0.615, "structure_is_from": "the Materials Project"}, {"formula": "ZrAuIn2", "space_group": "P4/mmm", "share_of_atoms": 0.444, "formation_energy_eV_per_atom": -0.45, "structure_is_from": "Alexandria"}], "energy_above_that_mixture_meV_per_atom": 36}, "structure": {"cell": {"a": 4.734, "c": 6.228}, "sites": [["Zr", "2a", 0, 0, 0], ["Au", "2c", "1/3", "2/3", 0.25], ["In", "2d", "1/3", "2/3", 0.75]], "relaxed_in": "r²SCAN", "before_relaxation": {"source": "a guess, made by putting other elements into a known structure and scaling its cell", "space_group": "P6_3/mmc", "cell": {"a": 4.517, "c": 6.986}, "sites": [["Zr", "2a", 0, 0, 0], ["Au", "2c", "1/3", "2/3", 0.25], ["In", "2d", "1/3", "2/3", 0.75]]}}, "notes_on_the_results": {"notes": ["DFT reaches this structure both by itself and after a learned potential has taken the relaxation's first steps. No distortion of lower symmetry was looked for, except any that an order of spins or orbitals brings, so the crystal may be unstable against one.", "The crystal lies 111 meV per atom above another structure of this formula, one from the Materials Project in space group F-43m. That structure has a formation energy of −0.617 eV per atom and 22.6 Å³ per atom, and is listed with 3 atoms in its primitive cell. On its own mesh of k-points, that structure's gap is 0.6 eV in r²SCAN (a full calculation, which looks between those k-points, may find it up to 1 eV narrower, or closed).", "No lower state came from starting with parallel or opposed spins."]}, "run_times": {"relaxation_and_ground_state": ["The learned potential PET-MAD, first guess at the structure, which DFT may not use (6 atoms): 9 s on 4 vCPUs (Intel Xeon).", "Our DFT code, r²SCAN single point, 9 runs: from 9 s (6 atoms, 384 k-points, light settings) to 42 s (12 atoms, 192 k-points, spin-polarised, light settings) on 4 vCPUs (Intel Xeon), summing to 2.8 min.", "Our DFT code, r²SCAN single point, 3 runs (12 atoms, 192 k-points, spin-polarised, light settings): 7 to 23 s each on 16 vCPUs, summing to 38 s.", "Our DFT code, r²SCAN relaxation, 3 runs (6 atoms): from 10 s (180 k-points, 2 steps) to 15 s (384 k-points, 5 steps) on 4 vCPUs (Intel Xeon), summing to 36 s.", "Our DFT code, r²SCAN relaxation (6 atoms, 968 k-points, 5 steps): 5 s on 16 vCPUs (AMD EPYC).", "Our DFT code, r²SCAN single point with band energies (6 atoms, 567 k-points, bands at 162 k-points): 19 s on 4 vCPUs (Intel Xeon).", "Our DFT code, r²SCAN single point with density of states (6 atoms, 180 k-points, 1,440-point k-mesh for the density of states): 10 s on 4 vCPUs (Intel Xeon).", "Our DFT code, r²SCAN+SOC single point with density of states (6 atoms, 180 k-points, 1,440-point k-mesh for the density of states): 7 s on 16 vCPUs (AMD EPYC).", "Together these used 29 vCPU-minutes."]}}